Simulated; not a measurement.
{"material": "amorphous SiO₂/largely crystalline HfO₂ with an oxide layer of 75% Y and 25% Nb", "family": "dipole layers between amorphous silica and largely crystalline hafnia", "design": {"dopant": "Nb", "codopant": "Y", "share": 75}, "added_cations_1e14_per_cm2": {"Nb": 1.81, "Y": 5.44}, "method": "Learned potentials made this structure. NEP89 quenched the two films, and PET-MAD relaxed them, and then, with every mass set to 25 u, melted the middle of the stack at 5000 K, held it at 3200 K for 4.5 ps, cooled it to 1400 K in 9 ps and then to 100 K, and relaxed it. r²SCAN at 500 eV (PAW, Γ point, dipole correction) then relaxed it for up to 12 steps, towards 0.12 eV/Å. Atoms tagged 0 stayed where the potentials put them, and those tagged 2 moved as one body. The undoped stacks' and crystalline oxides' values were calculated beforehand in the DFT code, with the same PAW files. A threshold shift is the vacuum step of a blank, which is the same stack with a layer of HfO₂, less this stack's.", "check_against_measurements": "This method missed its check: for six elements, differences between mean shifts were 0.32 V off, where 0.25 was allowed and predicting no change gives 0.44. That supports a large change's direction, and not its size. The other quantities are unchecked. No measured shift was compared for Nb. Measured with Y alone, in other stacks: −0.14 V for 0.1 nm of its oxide, and −0.22 V for 0.7 nm (Zheng et al., IEEE Transactions on Electron Devices, 2022).", "limits": "There is no silicon channel, gate metal or fixed charge, and the layer was put at the interface by hand. The potentials have no explicit long-range electrostatics. PET-MAD's energies favour large dipoles more than r²SCAN's do, so it probably exaggerates differences between layers. The slab's free faces can set its gap. The melt's height is fixed by an assumed volume for each oxide, which the added thickness mostly repeats.", "note": "This is one small glass. Its step scatters from glass to glass by 0.6 to 1.2 V, depending on the layer, so only the mean of many is a prediction. A state's shares are as the DFT code divides it among the atoms, and another division would give other shares.", "zero_of_the_shifts": "The blank only adds HfO₂ to HfO₂, which should shift nothing, yet its vacuum step lies 0.26 ± 0.05 V from that of the stack with no layer, for an unknown cause. So the zero of these shifts is unsure by about that much, and those from the blank were mostly more negative than the measured ones.", "threshold_shift_of_all_cells_V": {"mean": -0.374, "standard_error": 0.071, "cells": 128, "mean_from_the_stack_with_no_layer": -0.109}, "r2SCAN": {"vacuum_step_hafnia_less_silica_eV": -1.44, "slab_gap_eV": 3.826, "highest_filled_state_shares": {"O": 0.95, "Si": 0.0, "Hf": 0.05, "Y": 0.01, "Nb": 0.0}, "lowest_empty_state_shares": {"O": 0.3, "Si": 0.0, "Hf": 0.03, "Y": 0.04, "Nb": 0.62}, "threshold_shift_V": -0.06, "largest_force_left_eV_per_angstrom": 0.039, "dopants": {"Nb": {"effective_coordination_number": 4.93, "oxygen_bond_angstrom": 1.926, "share_of_its_oxygens_on_Si": 0.2, "share_of_its_oxygens_on_Hf": 0.4}, "Y": {"effective_coordination_number": 6.15, "oxygen_bond_angstrom": 2.287, "share_of_its_oxygens_on_Si": 0.35, "share_of_its_oxygens_on_Hf": 0.61}}, "Si_O_Si_bridges": 42, "oxygens_on_one_Si": 12, "O_O_bonds": 0}, "structure_from_the_learned_potentials": {"cell_angstrom": [10.5, 10.5, 29.0], "elements": "O Si O O O O Si O O O Si O O O Si O O Si O Si O Si O O O Si O Si Si O Si Si O O O O Si O O O O O Si O O O O O Si Si Si Si O O O O O O O O Si O O Si Si Si O O Si O Si O O Hf O Hf Hf Hf Hf O Hf O Hf Hf O O Hf O Hf O Hf O Hf O O Hf O O O Hf O Hf O O O O O O O O O O Hf O O O O O O O O O O O Hf Hf Hf O Hf O O Hf O O O O Hf O Hf O Hf O O O O O Y O O O O O O Y Y Y Nb O O Nb Y Y O O O O", "tags": "0101000010011010010001010111010000100011110111101101010110111110100100111122112212211212121122221111122122211221212221111222122111121211122221211111111111111111111111", "positions_angstrom": [[2.121, 7.28, 5.056], [5.845, 8.254, 9.707], [10.264, 1.556, 7.791], [1.455, 4.033, 15.713], [2.691, 8.242, 7.545], [8.355, 8.876, 6.61], [4.831, 10.38, 5.94], [0.05, 10.174, 5.83], [3.002, 1.998, 14.626], [6.27, 8.581, 8.178], [0.687, 0.964, 6.567], [3.053, 9.073, 11.355], [1.588, 2.762, 9.693], [10.127, 7.461, 5.427], [1.871, 7.982, 11.234], [0.096, 8.623, 7.843], [5.405, 4.219, 6.206], [4.528, 5.761, 9.804], [1.073, 3.748, 7.396], [0.381, 2.865, 8.55], [3.674, 9.359, 5.361], [9.453, 4.043, 10.88], [3.021, 3.514, 5.533], [6.99, 7.348, 10.48], [0.8, 4.905, 5.072], [1.405, 5.642, 15.397], [1.563, 1.823, 16.927], [2.51, 2.76, 15.992], [0.868, 6.426, 5.64], [5.463, 5.316, 11.079], [1.425, 3.586, 5.82], [3.498, 0.993, 8.162], [4.831, 1.484, 5.466], [4.603, 10.494, 7.532], [5.492, 9.641, 10.46], [6.742, 6.724, 6.449], [9.913, 8.779, 6.38], [4.023, 2.496, 7.764], [3.359, 0.572, 9.697], [2.291, 3.98, 12.094], [0.405, 0.519, 12.892], [8.042, 4.837, 10.996], [6.857, 8.356, 6.692], [3.101, 5.005, 9.762], [2.317, 6.575, 11.92], [9.691, 3.663, 9.314], [0.912, 5.641, 13.856], [1.055, 6.288, 7.258], [2.766, 3.572, 10.487], [6.946, 5.972, 11.376], [1.317, 7.613, 8.148], [0.548, 9.465, 13.452], [0.813, 2.128, 5.417], [0.636, 8.562, 12.083], [2.126, 0.716, 7.31], [4.264, 0.631, 12.274], [8.312, 0.869, 13.15], [6.137, 9.443, 5.696], [9.558, 2.636, 11.679], [1.433, 7.549, 9.739], [4.061, 10.273, 10.922], [0.075, 5.106, 11.407], [4.12, 2.844, 10.835], [5.452, 5.758, 6.819], [9.765, 1.683, 12.998], [3.242, 7.932, 6.028], [4.287, 6.706, 6.212], [4.459, 7.381, 9.826], [4.372, 2.923, 6.221], [5.309, 5.519, 8.426], [1.368, 5.336, 12.342], [7.089, 6.299, 12.965], [4.2, 9.207, 20.293], [7.6, 5.794, 18.695], [2.437, 3.392, 21.923], [4.187, 4.806, 22.409], [2.545, 3.282, 19.843], [9.507, 3.075, 19.777], [4.187, 10.054, 22.422], [5.941, 5.918, 22.129], [6.029, 8.502, 19.811], [9.436, 3.389, 21.927], [0.687, 4.804, 22.409], [2.32, 8.614, 19.823], [7.714, 9.846, 16.253], [2.436, 0.666, 22.126], [9.388, 8.402, 19.867], [4.186, 8.68, 23.894], [2.338, 8.481, 16.543], [7.683, 3.431, 23.882], [6.057, 8.459, 16.396], [0.305, 6.296, 16.413], [9.438, 2.138, 23.511], [2.436, 8.64, 21.939], [4.183, 3.434, 23.88], [0.688, 10.052, 22.422], [7.733, 4.529, 15.768], [7.642, 7.232, 20.152], [0.85, 2.045, 19.672], [0.581, 5.827, 18.608], [5.834, 7.059, 18.303], [7.689, 4.804, 22.412], [0.686, 6.238, 23.94], [7.649, 9.818, 20.257], [4.187, 0.995, 23.939], [5.934, 3.394, 21.925], [5.934, 8.642, 21.939], [0.551, 4.575, 20.296], [9.387, 9.73, 18.351], [0.688, 0.994, 23.941], [0.69, 3.433, 23.88], [4.121, 9.184, 16.198], [2.437, 7.385, 23.518], [4.224, 4.616, 20.206], [7.692, 6.238, 23.942], [9.437, 0.661, 22.131], [5.939, 0.667, 22.128], [2.429, 9.856, 18.291], [9.413, 1.769, 18.013], [6.226, 9.575, 18.15], [0.663, 9.837, 20.227], [9.438, 5.916, 22.124], [9.435, 8.638, 21.937], [4.187, 6.24, 23.938], [5.842, 3.066, 19.711], [7.686, 10.052, 22.424], [5.937, 2.142, 23.509], [5.556, 4.259, 14.231], [0.687, 0.451, 18.233], [7.74, 1.996, 19.989], [3.851, 3.458, 16.615], [2.438, 2.143, 23.508], [0.643, 7.29, 19.996], [2.436, 5.919, 22.124], [1.968, 9.251, 14.328], [0.688, 9.544, 16.628], [7.69, 0.571, 18.472], [7.687, 0.993, 23.944], [9.438, 7.385, 23.518], [0.687, 8.68, 23.894], [5.939, 7.387, 23.52], [2.526, 7.245, 18.256], [7.682, 8.678, 23.896], [6.082, 4.429, 18.11], [6.02, 9.375, 14.461], [9.253, 7.034, 18.28], [9.419, 8.341, 16.269], [7.604, 7.203, 15.811], [7.873, 1.799, 15.78], [6.172, 1.809, 18.039], [5.267, 6.506, 15.754], [9.754, 9.021, 14.274], [5.642, 1.443, 14.53], [4.352, 2.836, 12.959], [3.907, 10.356, 14.291], [6.024, 2.985, 16.212], [6.675, 5.739, 14.758], [2.169, 4.597, 18.321], [7.701, 4.548, 20.243], [7.265, 0.399, 14.636], [9.597, 3.174, 16.194], [4.085, 5.562, 17.638], [4.087, 2.091, 19.756], [10.056, 2.623, 14.24], [2.717, 6.506, 15.737], [9.43, 4.469, 18.238]]}, "structure_after_r2SCAN": {"cell_angstrom": [10.5, 10.5, 29.0], "elements": "O Si O O O O Si O O O Si O O O Si O O Si O Si O Si O O O Si O Si Si O Si Si O O O O Si O O O O O Si O O O O O Si Si Si Si O O O O O O O O Si O O Si Si Si O O Si O Si O O Hf O Hf Hf Hf Hf O Hf O Hf Hf O O Hf O Hf O Hf O Hf O O Hf O O O Hf O Hf O O O O O O O O O O Hf O O O O O O O O O O O Hf Hf Hf O Hf O O Hf O O O O Hf O Hf O Hf O O O O O Y O O O O O O Y Y Y Nb O O Nb Y Y O O O O", "tags": "0101000010011010010001010111010000100011110111101101010110111110100100111122112212211212121122221111122122211221212221111222122111121211122221211111111111111111111111", "positions_angstrom": [[2.121, 7.28, 5.056], [5.782, 8.262, 9.688], [10.264, 1.556, 7.791], [1.106, 3.976, 15.57], [2.691, 8.242, 7.545], [8.355, 8.876, 6.61], [4.831, 10.38, 5.94], [0.05, 10.174, 5.83], [2.617, 1.894, 14.53], [6.27, 8.581, 8.178], [0.687, 0.964, 6.567], [2.943, 9.068, 11.424], [1.532, 2.764, 9.712], [10.127, 7.461, 5.427], [1.728, 8.005, 11.244], [0.096, 8.623, 7.843], [5.405, 4.219, 6.206], [4.452, 5.788, 9.755], [1.073, 3.748, 7.396], [0.381, 2.865, 8.55], [3.674, 9.359, 5.361], [9.305, 4.039, 10.761], [3.021, 3.514, 5.533], [6.902, 7.367, 10.497], [0.8, 4.905, 5.072], [1.02, 5.585, 15.293], [1.096, 1.791, 16.802], [2.111, 2.678, 15.877], [0.868, 6.426, 5.64], [5.337, 5.352, 11.056], [1.425, 3.586, 5.82], [3.498, 0.993, 8.162], [4.831, 1.484, 5.466], [4.603, 10.494, 7.532], [5.399, 9.634, 10.461], [6.742, 6.724, 6.449], [9.913, 8.779, 6.38], [4.023, 2.496, 7.764], [3.281, 0.544, 9.679], [2.14, 4.026, 12.05], [0.051, 0.509, 12.837], [7.907, 4.851, 10.856], [6.857, 8.356, 6.692], [3.015, 5.044, 9.715], [2.126, 6.607, 11.966], [9.634, 3.661, 9.22], [0.569, 5.617, 13.744], [1.055, 6.288, 7.258], [2.683, 3.63, 10.47], [6.832, 5.961, 11.336], [1.317, 7.613, 8.148], [0.197, 9.448, 13.36], [0.813, 2.128, 5.417], [0.425, 8.602, 11.968], [2.126, 0.716, 7.31], [4.12, 0.642, 12.228], [7.953, 0.896, 13.032], [6.137, 9.443, 5.696], [9.327, 2.632, 11.563], [1.412, 7.553, 9.734], [3.959, 10.246, 10.907], [-0.064, 5.1, 11.273], [4.017, 2.887, 10.833], [5.452, 5.758, 6.819], [9.419, 1.685, 12.897], [3.242, 7.932, 6.028], [4.287, 6.706, 6.212], [4.381, 7.408, 9.756], [4.372, 2.923, 6.221], [5.309, 5.519, 8.426], [1.164, 5.346, 12.277], [6.971, 6.192, 12.94], [3.762, 9.12, 20.162], [7.16, 5.702, 18.551], [1.983, 3.27, 21.794], [3.733, 4.684, 22.279], [2.104, 3.204, 19.708], [9.062, 2.986, 19.662], [3.733, 9.931, 22.293], [5.487, 5.796, 21.999], [5.584, 8.397, 19.674], [8.982, 3.266, 21.798], [0.233, 4.681, 22.279], [1.884, 8.542, 19.689], [7.328, 9.795, 16.114], [1.982, 0.544, 21.997], [8.942, 8.301, 19.736], [3.732, 8.557, 23.765], [1.943, 8.457, 16.427], [7.229, 3.308, 23.752], [5.652, 8.407, 16.241], [-0.107, 6.198, 16.294], [8.984, 2.015, 23.381], [1.982, 8.518, 21.809], [3.729, 3.312, 23.75], [0.234, 9.93, 22.293], [7.368, 4.486, 15.786], [7.2, 7.127, 20.012], [0.417, 1.966, 19.552], [0.146, 5.744, 18.491], [5.367, 6.956, 18.196], [7.235, 4.682, 22.283], [0.232, 6.116, 23.81], [7.204, 9.71, 20.137], [3.733, 0.873, 23.81], [5.48, 3.272, 21.795], [5.48, 8.519, 21.81], [0.112, 4.484, 20.17], [8.954, 9.636, 18.226], [0.234, 0.872, 23.811], [0.236, 3.31, 23.75], [3.728, 9.139, 16.081], [1.983, 7.263, 23.389], [3.772, 4.519, 20.094], [7.238, 6.116, 23.813], [8.983, 0.539, 22.002], [5.485, 0.544, 21.999], [2.007, 9.812, 18.175], [8.974, 1.677, 17.918], [5.834, 9.464, 18.015], [0.214, 9.75, 20.096], [8.984, 5.794, 21.995], [8.981, 8.515, 21.808], [3.733, 6.117, 23.809], [5.394, 2.972, 19.596], [7.232, 9.929, 22.295], [5.483, 2.02, 23.38], [5.265, 4.198, 14.188], [0.244, 0.372, 18.132], [7.301, 1.895, 19.894], [3.456, 3.361, 16.51], [1.984, 2.02, 23.379], [0.207, 7.209, 19.87], [1.982, 5.796, 21.994], [1.588, 9.216, 14.268], [0.275, 9.493, 16.514], [7.262, 0.478, 18.382], [7.233, 0.87, 23.815], [8.984, 7.262, 23.389], [0.233, 8.557, 23.765], [5.485, 7.265, 23.39], [2.114, 7.194, 18.134], [7.228, 8.556, 23.766], [5.628, 4.338, 18.006], [5.65, 9.32, 14.334], [8.824, 6.945, 18.154], [9.021, 8.287, 16.151], [7.22, 7.137, 15.767], [7.516, 1.746, 15.655], [5.751, 1.709, 17.935], [4.895, 6.463, 15.59], [9.389, 8.958, 14.133], [5.271, 1.372, 14.497], [4.084, 2.789, 12.955], [3.545, 10.276, 14.152], [5.656, 2.918, 16.146], [6.375, 5.676, 14.695], [1.74, 4.533, 18.191], [7.259, 4.45, 20.103], [6.908, 0.362, 14.511], [9.25, 3.093, 16.117], [3.654, 5.498, 17.491], [3.639, 2.009, 19.604], [9.67, 2.64, 14.133], [2.32, 6.462, 15.647], [9.014, 4.379, 18.127]]}, "run_times": ["melt and quench of 2 cells with the learned potential PET-MAD, 64 runs (166 atoms): 2,129 to 5,341 s each on 4 vCPUs (AMD EPYC, Intel Xeon).", "r²SCAN relaxation, 128 runs (166 atoms): 112 to 781 s each on 16 vCPUs (AMD EPYC, Intel Xeon).", "HSE06 single point, 4 runs (166 atoms): 390 to 720 s each on 16 vCPUs (AMD EPYC, Intel Xeon)."]}